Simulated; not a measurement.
{"formula": "MnGe", "space_group": "P2_13", "property": "dilute substitutional solute", "of": {"solute": "Ga"}, "method": {"name": "r²SCAN supercell, relaxed in a fixed cell and corrected for its strain", "program": "dft", "known_error": "In pure non-magnetic metals, plain r²SCAN missed 22 measured heats of solution by 0.13 eV on average and up to 0.5, 32 changes of volume by 0.6 Å³ and up to 3.8, with transition metals' the worst, and 18 bindings with a vacancy by 0.07 eV and up to 0.2, and all three heats at saturation were 0.3 to 0.7 eV too high; no compound was checked; no magnet was checked in this functional."}, "notes": ["One atom of Ga took the place of one of Ge or Mn in an antiferromagnetic supercell of 64 atoms that repeats every 9.7 Å, and the atoms were relaxed in the fixed cell. Each of four unlike sites was calculated.", "The remaining notes are on the crystal's structure and ground state.", "A real form can lie above another if it is made at high pressure or temperature. DFT can also misrank two forms, as r²SCAN puts rutile above anatase, and hcp Co above bcc.", "A non-collinear magnetic order, of which none was calculated, may be lower.", "r²SCAN can give a metal moments that are too large, or that the real one lacks, and can choose the wrong order.", "r²SCAN's large moments on Mn made several metals' volumes over 5% too large in our tests."], "caution": "The crystal's structure or ground state is in some doubt; see the notes after the results.", "values": {"replaces": "Ge", "heat_of_solution_from_its_element_eV": -0.25, "chemical_potential_of_the_replaced_atom_for_that_heat_from_its_element_eV": 0.0, "heat_of_solution_at_saturation_eV": -0.09, "change_of_volume_Å3_per_solute_atom": 0.8}, "structure": {"cell": {"a": 4.855}, "sites": [["Mn", "4a", 0.3619, 0.3619, 0.3619], ["Ge", "4a", 0.6558, 0.6558, 0.6558]], "relaxed_in": "r²SCAN", "starting_structure": "a calculated one from the Materials Project"}, "ground_state": {"method": "r²SCAN", "program": "dft", "energy_above_hull_meV_per_atom": 88, "magnetic_order": "antiferromagnetic"}, "notes_on_the_results": {"notes": ["Its heat of solution on Ge is −0.25 eV, counted from α-Ga (space group Cmce), so dissolving it gives off heat. By these energies the host lies above a mixture of other phases, and so can't grow in equilibrium. The conditions that those would set stand in for its growth, with a chemical potential, counted from the element at 0 K, of 0.00 eV for Ge. The heat would be −0.15 eV on Ge, 0.89 eV on Mn and 1.07 eV on Mn. At saturation the heat on Ge is −0.09 eV, with chemical potentials, counted from the elements at 0 K, of −0.16 eV for Ga and 0.00 eV for Ge, in equilibrium with elemental Ge, solid Mn₅Ge₃ from the Materials Project and solid MnGa from the Materials Project. With little or no cost even then, it may dissolve far beyond the dilute limit, or form a compound that isn't listed. The host lies 88 meV per atom above its competing phases of other formulas, and is taken as level with them for the chemical potentials, which is a convention: setting them by the host and some of those phases could move a heat by many times that much.", "With the Ga on Ge, relaxing moves the nearest atoms: 7 Mn by 0.03 Å outwards on average; 3 Ge by 0.06 Å inwards. The Ga stays on the site, and as nearest neighbours has 7 Mn at 2.52 to 2.76 Å and 6 Ge at 2.90 to 2.99 Å. By the cell's stress and the host's bulk modulus, each atom of Ga would swell the crystal by 0.8 Å³, or 5% of a mean atom's volume. The Ga has next to no moment.", "On Ge the Ga would change the volume by +0.7 Å³, and has 7 Mn at 2.52 to 2.75 Å and 6 Ge at 2.92 to 3.01 Å. On Mn it would change the volume by +9.9 Å³, and has 7 Ge at 2.65 to 2.75 Å and 5 Mn at 2.80 to 3.09 Å. On Mn it would change the volume by +10.0 Å³, and has 7 Ge at 2.65 to 2.77 Å and 6 Mn at 2.84 to 3.09 Å.", "No site between the atoms was calculated. Each cell was relaxed again after the Ga had been pushed 0.3 Å off its place, so that no symmetry could hold it. That gained no more than 0.02 eV. A lower form may still have been missed. Zero-point motion and the entropy of vibrations are left out.", "The remaining notes are on the crystal's structure and ground state.", "Another structure of this formula, one built by analogy with a form of NiGe, in space group P6_3/mmc, lies 57 meV per atom below the crystal.", "In its magnetic order, a distortion strains the crystal by up to 1.0% and shifts atoms by up to 0.04 Å, which is averaged out in the structure that is given."]}, "run_times": {"this_property": ["Choice of a supercell: 2 s on 16 vCPUs (Intel Xeon).", "r²SCAN single point (16 atoms, 576 k-points, spin-polarised): 50 s on 16 vCPUs (AMD EPYC).", "r²SCAN single point, 6 runs (spin-polarised): from 41 s (16 atoms, 576 k-points) to 11 min (64 atoms, 144 k-points) on 16 vCPUs (AMD EPYC), summing to 42 min.", "r²SCAN relaxation in a fixed cell, 12 runs (64 atoms, 16 k-points, spin-polarised): from 99 s (4 steps) to 2.9 min (5 steps) on 16 vCPUs (AMD EPYC), summing to 29 min.", "Together these used 19 vCPU-hours.", "Its runs, timed or not, include those on the perfect crystal, but not any shared ones behind its elements' energies and its competing phases."]}}